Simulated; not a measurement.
{"formula": "Ni2Ge3O8", "space_group": "C2/m", "property": "effective masses", "method": {"name": "r²SCAN+U without spin–orbit coupling or phonons, as the bare bands' conductivity masses, averaged over each edge's carriers at 300 K", "program": "The DFT code and BoltzTraP2 26.3.1"}, "notes": ["A carrier's mass is the harmonic mean over directions.", "The distance to the next band is the least at one k-point, among the states within 0.1 eV of the edge.", "The moments are held in their order, which a real crystal may have lost at 300 K. Another order, even of nearly the same energy, can halve or double a heavy mass.", "Values are capped at 50 mₑ. A heavier mass is only rough, and the interpolation's noise can make it far too light.", "These masses can depend strongly on the U, and with the same U two codes differed by a quarter in one of our tests. Real carriers in such a crystal may hop as small polarons, which are left out.", "The remaining notes are on the crystal's structure and ground state.", "In our tests on oxides of divalent Mn or Ni, the gap in r²SCAN with a U was mostly too narrow, by up to 1.8 eV.", "r²SCAN+U can choose the wrong magnetic order, or give one to a crystal that really has none."], "caution": "Some of these results are doubtful; see the notes after them.", "values": {"electron_mass_mₑ": 0.41, "electron_masses_by_direction_mₑ": {"along b": 0.37, "at 23° from c": 0.4, "at 23° from the normal to the bc plane": 0.49}, "electron_density_of_states_mass_mₑ": 0.4, "effective_density_of_conduction_states_at_300_K_per_cm3": 6.3e+18, "distance_to_the_next_conduction_band_of_its_spin_eV": 0.52, "hole_mass_mₑ": 4.1, "hole_masses_by_direction_mₑ": {"along b": 1.4, "at 22° from the normal to the bc plane": 41, "at 22° from c": "over 50"}, "hole_density_of_states_mass_mₑ": 10, "effective_density_of_valence_states_at_300_K_per_cm3": 8.3e+20, "distance_to_the_next_valence_band_of_its_spin_eV": 0.32}, "structure": {"cell": {"a": 9.603, "b": 5.705, "c": 4.893, "beta": 97.6}, "sites": [["Ni", "4i", 0.2898, 0, 0.9388], ["Ge", "2a", 0, 0, 0], ["Ge", "4h", 0, 0.2592, 0.5], ["O", "4i", 0.1002, 0, 0.3523], ["O", "4i", 0.3939, 0, 0.6176], ["O", "8j", 0.1152, 0.2269, 0.853]], "relaxed_in": "r²SCAN+U (U = 2.4 eV on Ni)", "starting_structure": "a calculated one from the Alexandria database"}, "ground_state": {"method": "r²SCAN+U", "program": "dft", "energy_above_hull_meV_per_atom": 78, "magnetic_order": "antiferromagnetic"}, "notes_on_the_results": {"notes": ["Holes: 1.41 mₑ along b, 41.0 at 22° from the normal to the bc plane and 450 at 22° from c, with a harmonic mean of 4.08. Their density-of-states mass, with all bands and valleys, is 10.3 mₑ. At the edge's own wavevector, the next band of its spin lies 0.35 eV lower. Among the states within 0.1 eV of the edge, that vertical distance falls to about 0.32 eV.", "The magnetic cell is twice as large as the crystal's primitive cell. That folds the bands, so the next band can be the same one, brought from another wavevector."], "on_the_method": {"known_error": "We have no test on magnets or on bands as narrow as its holes', whose masses depend strongly on the functional and the U, and whose real carriers often hop as small polarons."}}, "run_times": {"this_property": ["r²SCAN+U single point with band energies, 7 runs (26 atoms, 144 k-points, spin-polarised): from 27 s (bands at 1 k-point) to 66 s (bands at 281 k-points) on 16 vCPUs (AMD EPYC), summing to 5.5 min.", "BoltzTraP2, band interpolation and Boltzmann transport (26 atoms, 6 bands, 622 irreducible k-points): 41 s on 4 vCPUs (AMD EPYC).", "Together these used 91 vCPU-minutes."]}}